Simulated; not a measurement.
{"formula": "La3Ni8Ga", "space_group": "R3m", "property": "Bader charges", "method": {"name": "r²SCAN, with Bader's analysis of the density", "program": "our DFT code", "known_error": "In our tests on over 100 crystals, our DFT code's and VASP's mean charges of an element differed by 0.01 e in the median, and by about 0.3 e at most, in perchlorates, where our DFT code's match a calculation with all the electrons."}, "notes": ["Sites are numbered by element in the order of the structure's list, and are given only where an element's atoms differ by 0.05 e or more.", "A Bader charge is not an oxidation state: in a salt it's usually smaller, and in an alloy it also counts how the atoms share the space.", "Our own script averages the atoms' charges, and gives any maximum of the density on a bond between two like atoms of a non-metal or metalloid to those atoms.", "Electrons between the atoms, as in an electride, count as an atom's unless the density has a maximum there."], "values": {"mean_charges_e": {"La": 1.19, "Ni": -0.45, "Ga": 0.01}, "charges_of_unlike_sites_e": {"Ni1": -0.33, "Ni2": -0.53, "Ni3": -0.47, "Ni4": -0.43}, "mean_basin_volumes_Å3": {"La": 19.1, "Ni": 13.9, "Ga": 16.1}}, "structure": {"cell": {"a": 5.074, "c": 24.833}, "sites": [["La", "3a", 0, 0, 0], ["La", "3a", 0, 0, 0.1287], ["La", "3a", 0, 0, 0.5171], ["Ni", "3a", 0, 0, 0.3166], ["Ni", "3a", 0, 0, 0.8177], ["Ni", "9b", 0.1681, 0.8319, 0.3985], ["Ni", "9b", 0.1678, 0.8322, 0.9034], ["Ga", "3a", 0, 0, 0.643]], "relaxed_in": "r²SCAN", "starting_structure": "a calculated one from the Alexandria database"}, "ground_state": {"method": "r²SCAN", "program": "our DFT code", "energy_above_hull_meV_per_atom": 77, "magnetic_order": "none"}, "run_times": {"this_property": ["Our DFT code, r²SCAN single point with Bader charges (12 atoms, 500 k-points): 55 s on 4 vCPUs (AMD EPYC)."]}}